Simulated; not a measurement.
{"formula": "TaCoP2", "space_group": "Pnma", "property": "relaxed structure and formation energy", "method": {"name": "r²SCAN", "program": "dft", "known_error": "On compounds other than oxides and halides in our tests, it missed measured formation enthalpies by 0.06 eV per atom and volumes by 1.6% on average. Its competing phases and elements may have used any of our builds. Put on one zero, their energies agreed within 0.13 meV per atom in nine of ten, but about one magnetic run in fifty ended in another state."}, "notes": ["A learned potential took the relaxation's first steps, and DFT finished it. No distortion of lower symmetry was looked for, except any that an order of spins or orbitals brings, so the crystal may be unstable against one.", "The values with spin–orbit coupling rest on a further run, with no atom moved. All the others leave it out.", "The hull is built from a list of measured and predicted phases of these elements, in the same method. Most of those were relaxed by a learned potential and then loosely by DFT, which in a few left the potential's cell as it was.", "In our tests the cohesive energies of 22 transition metals missed by 0.4 eV per atom on average, and a compound carries its elements' errors in proportion.", "The states at the Fermi level are averaged over about 0.1 eV.", "A label such as P1 counts that element's sites, in the structure's order.", "The formation energy is relative to bcc Ta, ferromagnetic fcc Co (lower in r²SCAN than its usual form) and black P (measured enthalpies usually start from red P or else from white P, which lies higher).", "Our list of phases has no other structure of this formula, so none was compared.", "r²SCAN puts the magnetic metals Cr, Fe and Co too low in energy beside many of their compounds, so one that has been made can seem unstable, most of all where that element is among its competing phases. In our tests, the formation energies of CoSb, Co₂P, Zr₂Co, HfCo₂, FeGe, FeSi and Cr₃Si lay about 0.1 to 0.2 eV per atom above measured ones, but those of Pt's alloys with Cr or Fe (CrPt₃, FePt, FePt₃ and Fe₃Pt) lay about as far below."], "structure": {"cell": {"a": 5.324, "b": 3.322, "c": 12.107}, "sites": [["Ta", "4c", 0.0067, 0.25, 0.1718], ["Co", "4c", 0.0091, 0.25, 0.414], ["P", "4c", 0.1391, 0.25, 0.687], ["P", "4c", 0.2011, 0.25, 0.9637]], "relaxed_in": "r²SCAN", "before_relaxation": {"source": "a guess, made by putting other elements into another crystal's structure, and relaxing or resizing it with learned potentials", "space_group": "Pnma", "cell": {"a": 5.373, "b": 3.308, "c": 12.1}, "sites": [["Ta", "4c", 0.0087, 0.25, 0.1711], ["Co", "4c", 0.0105, 0.25, 0.4137], ["P", "4c", 0.1385, 0.25, 0.6875], ["P", "4c", 0.2028, 0.25, 0.9629]]}}, "values": {"formation_energy_eV_per_atom": -0.724, "energy_above_hull_meV_per_atom": 43, "cohesive_energy_eV_per_atom": 5.59, "band_gap_eV": 0.0, "states_at_fermi_level_per_eV_per_atom": 0.43, "unenhanced_sommerfeld_coefficient_mJ_per_K2_per_mol_of_atoms": 1.01, "density_g_per_cm3": 9.36, "volume_Å3_per_atom": 13.38, "magnetic_order": "none", "formation_energy_with_spin_orbit_eV_per_atom": -0.72, "band_gap_with_spin_orbit_eV": 0.0, "states_at_fermi_level_with_spin_orbit_per_eV_per_atom": 0.43, "dimensions_of_bonding": 3, "is_polar": false, "nearest_neighbours_Å": {"Co–P": 2.21, "Ta–P": 2.51}, "neighbours": {"Ta": "7 P at 2.51 to 2.72 Å, 3 Co (1 at 2.85, 1 at 2.87 and 1 at 2.93 Å) and 4 Ta (2 at 3.27 and 2 at 3.32 Å)", "Co": "5 P (3 at 2.21 and 2 at 2.35 Å), 2 Co at 2.66 Å and 3 Ta (1 at 2.85, 1 at 2.87 and 1 at 2.93 Å)", "P1": "2 Co at 2.21 Å (98° apart) and 4 Ta (2 at 2.51 and 2 at 2.52 Å)", "P2": "3 Co (1 at 2.21 and 2 at 2.35 Å) and 3 Ta (2 at 2.58 and 1 at 2.72 Å)"}, "lowest_mixture_of_other_formulas": [{"formula": "CoP", "space_group": "Pnma", "share_of_atoms": 0.5, "formation_energy_eV_per_atom": -0.505, "structure_is_from": "the Materials Project"}, {"formula": "TaP", "space_group": "I4_1md", "share_of_atoms": 0.5, "formation_energy_eV_per_atom": -1.028, "structure_is_from": "the Materials Project"}], "energy_above_that_mixture_meV_per_atom": 43}, "notes_on_the_results": {"notes": ["Through its 7 P, Ta shares faces with 2 Ta and 1 Co, edges with 4 Ta and 2 Co, and corners with 4 Ta and 10 Co. Through its 5 P, Co shares a face with 1 Ta, edges with 2 Ta and 4 Co, and corners with 10 Ta.", "The relaxed crystal is itself among the listed phases, one built by analogy with a form of TaNiP₂.", "No lower state came from starting with parallel or opposed spins."]}, "run_times": {"relaxation_and_ground_state": ["The learned potential PET-OMat, first guess at the structure, which DFT may not use (16 atoms): 11 s on 4 vCPUs (AMD EPYC).", "r²SCAN single point, 4 runs (16 atoms): from 13 s (160 k-points, light settings) to 16 s (192 k-points, light settings) on 4 vCPUs (AMD EPYC), summing to 56 s.", "r²SCAN single point, 9 runs: from 9 s (16 atoms, 160 k-points, spin-polarised, light settings) to 41 s (32 atoms, 96 k-points, spin-polarised, light settings) on 16 vCPUs, summing to 2.9 min.", "r²SCAN relaxation (16 atoms, 180 k-points, 6 steps): 12 s on 16 vCPUs (AMD EPYC).", "r²SCAN single point with band energies (16 atoms, 216 k-points, bands at 202 k-points): 15 s on 16 vCPUs (AMD EPYC).", "r²SCAN single point with density of states (16 atoms, 108 k-points, 864-point k-mesh for the density of states): 12 s on 16 vCPUs (AMD EPYC).", "r²SCAN+SOC single point with density of states (16 atoms, 108 k-points, 864-point k-mesh for the density of states): 40 s on 16 vCPUs (AMD EPYC).", "Together these used 72 vCPU-minutes."]}}